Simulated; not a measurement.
{"formula": "SmCo(SeO3)2Cl", "space_group": "P-1", "property": "magnetic ground state among collinear orders", "method": {"name": "r²SCAN+U (U = 2.3 eV on Co)", "program": "our DFT code", "known_error": "On oxides and halides with a U in our tests, it told rightly whether a magnet has a net moment or is an antiferromagnet in 158 of 184, missed measured ordered moments by 0.3 μB on average, and gave an order to 10 of 11 that really have none. Its competing phases and elements may have used any of our builds. Put on one zero, their energies agreed within 0.13 meV per atom in nine of ten, but about one magnetic run in fifty ended in another state."}, "notes": ["The moments are spins alone, and a site's is that within a sphere whose radius is about 0.4 of its atom's shortest bond.", "A label such as Co1 counts that element's sites, in the structure's order.", "Sm is calculated as trivalent, with its 4f electrons held in the core, so their moment and levels are left out. Its PAW file is pslibrary's, regenerated with an added f projector that was set by agreement with VASP.", "Sm's empty 4f level may really lie below the conduction band, and narrow the gap.", "In our tests on oxides, the gap in r²SCAN with a U missed measured ones by 0.5 eV on average, and was about as often too wide as too narrow."], "caution": "Some of these results are doubtful; see the notes after them.", "values": {"magnetic_order_without_4f_moments": "ferrimagnetic", "kind_of_order_is_decided_in_this_method": true, "net_moment_without_4f_moments_μB_per_formula_unit": 0.0, "site_moments_without_4f_moments_μB": {"Co1": 2.59, "Co2": -2.6, "Cl1": 0.05, "Cl2": -0.05}, "list_of_orders": [{"order": "the ground state's order (spins opposed in none of the Co2–Co2 pairs at 3.57 Å, all of the Co1–Co2 pairs at 3.89 Å, all at 5.34 Å and all at 6.92 Å)", "energy_meV_per_magnetic_atom": -5.3}, {"order": "spins opposed in none of the Co2–Co2 pairs at 3.57 Å, all of the Co1–Co2 pairs at 3.89 Å, all at 5.34 Å and none at 6.92 Å", "energy_meV_per_magnetic_atom": -5.3}, {"order": "spins opposed in all of the Co2–Co2 pairs at 3.57 Å, all of the Co1–Co2 pairs at 3.89 Å, all at 5.34 Å and all at 6.92 Å", "energy_meV_per_magnetic_atom": -5.0}, {"order": "parallel spins", "energy_meV_per_magnetic_atom": 0}]}, "structure": {"cell": {"a": 7.15, "b": 8.906, "c": 11.967, "alpha": 97.44, "beta": 105.58, "gamma": 107.89}, "sites": [["Sm", "2i", 0.1675, 0.3812, 0.4343], ["Sm", "2i", 0.1822, 0.9026, 0.9363], ["Co", "2i", 0.0787, 0.6146, 0.1557], ["Co", "2i", 0.0964, 0.1016, 0.654], ["Se", "2i", 0.2456, 0.0152, 0.2513], ["Se", "2i", 0.2679, 0.6037, 0.7413], ["Se", "2i", 0.463, 0.7336, 0.4101], ["Se", "2i", 0.4814, 0.2556, 0.9241], ["Cl", "2i", 0.1342, 0.3751, 0.0508], ["Cl", "2i", 0.1613, 0.8888, 0.5331], ["O", "2i", 0.0974, 0.4952, 0.6029], ["O", "2i", 0.1044, 0.8284, 0.2638], ["O", "2i", 0.1132, 0.0153, 0.109], ["O", "2i", 0.1317, 0.1145, 0.3271], ["O", "2i", 0.1244, 0.7252, 0.7579], ["O", "2i", 0.2111, 0.4855, 0.8346], ["O", "2i", 0.2697, 0.5709, 0.3061], ["O", "2i", 0.2806, 0.099, 0.8185], ["O", "2i", 0.31, 0.7759, 0.1053], ["O", "2i", 0.3148, 0.2827, 0.613], ["O", "2i", 0.4717, 0.6421, 0.527], ["O", "2i", 0.4866, 0.1527, 0.0362]], "relaxed_in": "r²SCAN+U (U = 2.3 eV on Co)", "starting_structure": "a measured one from the Crystallography Open Database"}, "ground_state": {"method": "r²SCAN+U", "program": "our DFT code", "energy_above_hull_meV_per_atom": 0}, "notes_on_the_results": {"notes": ["By their coarse meshes of k-points, the list's energies can be several meV off.", "Its opposed Co moments are equal, as in an antiferromagnet, and it counts as ferrimagnetic only because no symmetry relates their sites. Spins are parallel out to 3.70 Å, and opposed in all of the Co1–Co2 pairs at 3.89 Å and in all at 5.34 Å.", "This is the lowest state found from 35 collinear starts. The list's distances and energies, per Co, are from rougher runs with fewer k-points, on the structure relaxed from parallel spins. With the full k-points, and relaxed only where that promised a gain, this state lies 5.3 meV per Co below parallel spins. Relaxing this order promised next to no gain, so its structure is the one to which the parallel start relaxed. The list leaves out further states, from −4.9 up.", "The electrons with a U may settle in several states, and this is the lowest that a search found in this cell."]}}